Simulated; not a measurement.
{"formula": "Ta2Ru5SiB2", "space_group": "P4/mbm", "property": "orbital make-up of the electronic states", "method": {"name": "r²SCAN, with Löwdin's projections of the states", "program": "our DFT code", "known_error": "In our tests on 61 crystals, our DFT code and VASP agreed within 0.05 eV on a centre and 1 point on a share nine times in ten, but another choice of orbitals often changes a share by 10 to 60% of itself, and typically moves a centre by 0.1 eV, or by 0.3 for an early metal's d and 0.7 for a metal's p."}, "notes": ["Our DFT code projects the states on free atoms' orbitals, made orthogonal by Löwdin's method, and our own script averages over energy, so counts and shares are approximate.", "A shell's centre is the mean energy of the middle 80% of its filled states, over all its element's atoms, and its marks are the means around their 10% and 90% points. Its count includes its share of the bonds, so a formally empty shell has one too.", "Energies are from the Fermi level, and states are counted down to −12 eV, or −17 for Ta 5d, Si 3p and B 2p. A shell may have gaps between its marks, so its centre is a mean and needn't be a level. Weight in a distant band can pull a mark far out, and the centre too.", "Densities of states are of both spins, and are converged to about 5%, except beside narrow peaks and in dips. Those at the Fermi level are averaged over about 0.1 eV, so beside a steep edge they take in its tail.", "The rest of the states lies in shells that aren't named, such as most elements' outer s, or in no orbital, as between the atoms. Most metals' empty p shells aren't projected on, so their neighbours' counts and shares take in part of that weight.", "These states are calculated without spin–orbit coupling, which would split Ta 5d."], "structure": {"cell": {"a": 9.191, "c": 2.951}, "sites": [["Ta", "4g", 0.1766, 0.6766, 0], ["Ru", "2c", 0, 0.5, 0.5], ["Ru", "8j", 0.068, 0.2111, 0.5], ["Si", "2a", 0, 0, 0], ["B", "4g", 0.3751, 0.8751, 0]], "relaxed_in": "r²SCAN", "starting_structure": "a calculated one from the Alexandria database"}, "values": {"filled_shells": {"Ta 5d": {"electrons_per_atom": 3.7, "centre_eV": -3.19, "lower_mark_eV": -6.2, "upper_mark_eV": -0.8}, "Ru 4d": {"electrons_per_atom": 7.3, "centre_eV": -3.27, "lower_mark_eV": -6.3, "upper_mark_eV": -1.1}, "Si 3p": {"electrons_per_atom": 2.7, "centre_eV": -4.55, "lower_mark_eV": -7.3, "upper_mark_eV": -1.8}, "B 2p": {"electrons_per_atom": 2.4, "centre_eV": -4.78, "lower_mark_eV": -6.8, "upper_mark_eV": -1.9}}, "states_at_the_fermi_level_per_eV_per_atom": 0.29, "mean_states_per_eV_per_atom_in_ranges_from_the_fermi_level": {"−1.5 to 0 eV": 0.63, "−0.3 to 0 eV": 0.29, "0 to 0.3 eV": 0.25, "0 to 1.5 eV": 0.43}, "shares_at_the_fermi_level_percent": {"Ru 4d": 49, "Ta 5d": 33, "B 2p": 6, "Si 3p": 2, "the rest": 10}, "states_at_the_fermi_level_per_eV_per_atom_of_its_element": {"Ta 5d": 0.48, "Ru 4d": 0.29, "Si 3p": 0.058, "B 2p": 0.083}}, "ground_state": {"method": "r²SCAN", "program": "our DFT code", "energy_above_hull_meV_per_atom": 0, "magnetic_order": "none"}, "notes_on_the_results": {"notes": ["Within 1.5 eV of the Fermi level the density of states, per eV and atom and averaged over about 0.1 eV, is highest (1.19) at −1.45 eV. Within 1.5 eV of the Fermi level it is lowest (0.13) at +0.60 eV."]}, "run_times": {"this_property": ["Our DFT code, r²SCAN single point with density of states (20 atoms, 192 k-points, 1,078-point k-mesh for the density of states): 39 s on 16 vCPUs (AMD EPYC)."]}}